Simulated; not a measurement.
{"formula": "HfPt7", "space_group": "I4/mmm", "property": "relaxed structure and formation energy", "method": {"name": "r²SCAN", "program": "our DFT code", "known_error": "On alloys and other crystals with few anions or none in our tests, it missed measured formation enthalpies by 0.05 eV per atom and volumes by 1.5% on average. Its competing phases and elements may have used any of our builds. Put on one zero, their energies agreed within 0.13 meV per atom in nine of ten, but about one magnetic run in fifty ended in another state."}, "notes": ["A learned potential took the relaxation's first steps, and DFT finished it. No distortion of lower symmetry was looked for, except any that an order of spins or orbitals brings, so the crystal may be unstable against one.", "The values with spin–orbit coupling rest on a further run, with no atom moved. All the others leave it out. In our tests on six compounds, our DFT code and VASP differed by 0.01 eV per atom on average in the coupling's effect on the formation energy.", "The hull is built from a list of measured and predicted phases of these elements, in the same method. Most of those were relaxed by a learned potential and then loosely by DFT, which in a few left the potential's cell as it was.", "In our tests the cohesive energies of 22 transition metals missed by 0.4 eV per atom on average, and a compound carries its elements' errors in proportion.", "The states at the Fermi level are averaged over about 0.1 eV.", "A label such as Pt1 counts that element's sites, in the structure's order.", "The formation energy is relative to hcp Hf and fcc Pt.", "Our list of phases has no other structure of this formula, so none was compared."], "values": {"formation_energy_eV_per_atom": -0.593, "energy_above_hull_meV_per_atom": 27, "cohesive_energy_eV_per_atom": 6.36, "band_gap_eV": 0.0, "states_at_fermi_level_per_eV_per_atom": 0.91, "unenhanced_sommerfeld_coefficient_mJ_per_K2_per_mol_of_atoms": 2.14, "density_g_per_cm3": 20.37, "volume_Å3_per_atom": 15.73, "magnetic_order": "none", "formation_energy_with_spin_orbit_eV_per_atom": -0.573, "band_gap_with_spin_orbit_eV": 0.0, "states_at_fermi_level_with_spin_orbit_per_eV_per_atom": 0.83, "dimensions_of_bonding": 3, "is_polar": false, "nearest_neighbours_Å": {"Pt–Pt": 2.78, "Hf–Pt": 2.8}, "neighbours": {"Hf": "12 Pt (8 at 2.80 and 4 at 2.81 Å) [cuboctahedron]", "Pt1": "8 Pt at 2.80 Å and 4 Hf at 2.81 Å [cuboctahedron]", "Pt2": "12 Pt (4 at 2.78, 4 at 2.81 and 4 at 2.89 Å) [cuboctahedron]", "Pt3": "10 Pt at 2.78 to 2.89 Å and 2 Hf at 2.80 Å [cuboctahedron]"}, "shortest_distances_of_other_pairs_Å": {"Hf–Hf": 3.97}, "lowest_mixture_of_other_formulas": [{"formula": "HfPt8", "space_group": "I4/mmm", "share_of_atoms": 0.9, "formation_energy_eV_per_atom": -0.561, "structure_is_by_analogy": true}, {"formula": "HfPt3", "space_group": "P6_3/mmc", "share_of_atoms": 0.1, "formation_energy_eV_per_atom": -1.15, "structure_is_from": "the Materials Project"}], "energy_above_that_mixture_meV_per_atom": 27}, "structure": {"cell": {"a": 3.97, "c": 15.968}, "sites": [["Hf", "2a", 0, 0, 0], ["Pt", "2b", 0, 0, 0.5], ["Pt", "4e", 0, 0, 0.2547], ["Pt", "8g", 0, 0.5, 0.1232]], "relaxed_in": "r²SCAN", "before_relaxation": {"source": "a calculated one from the Alexandria database", "space_group": "I4/mmm", "cell": {"a": 3.994, "c": 16.137}, "sites": [["Hf", "2a", 0, 0, 0], ["Pt", "2b", 0, 0, 0.5], ["Pt", "4e", 0, 0, 0.2549], ["Pt", "8g", 0, 0.5, 0.123]]}}, "notes_on_the_results": {"notes": ["The relaxed crystal is itself among the listed phases, one from Alexandria.", "No lower state came from starting with parallel or opposed spins."]}, "run_times": {"relaxation_and_ground_state": ["The learned potential PET-MAD, first guess at the structure, which DFT may not use (8 atoms): 15 s on 4 vCPUs (AMD EPYC).", "Our DFT code, r²SCAN single point, 19 runs (8 atoms): from 7 s (243 k-points, light settings) to 29 s (243 k-points, spin-polarised, light settings) on 4 vCPUs, summing to 5.2 min.", "Our DFT code, r²SCAN relaxation (8 atoms, 400 k-points, 6 steps): 27 s on 4 vCPUs (AMD EPYC).", "Our DFT code, r²SCAN single point with band energies (8 atoms, 400 k-points, bands at 172 k-points): 31 s on 4 vCPUs (AMD EPYC).", "Our DFT code, r²SCAN single point with density of states (8 atoms, 144 k-points, 1,152-point k-mesh for the density of states): 21 s on 4 vCPUs (AMD EPYC).", "Our DFT code, r²SCAN+SOC single point with density of states (8 atoms, 144 k-points, 1,152-point k-mesh for the density of states): 20 s on 16 vCPUs (AMD EPYC).", "Together these used 32 vCPU-minutes."]}}